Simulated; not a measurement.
{"formula": "Sm2RuGe2", "space_group": "C2/m", "property": "optical response and colour of a metal", "method": {"name": "r²SCAN", "program": "our DFT code", "known_error": "In our tests on 21 metals, its reflectance near 633 nm missed the measured one by 4 percentage points in the median, but by 19 to 28 in copper, TiN and AuAl₂, and in an earlier test by 38 in VN."}, "notes": ["The spectrum is that of independent particles, without local fields or spin–orbit coupling. The free electrons' damping isn't calculated, but taken as 0.1 eV. The transitions between bands are smeared by 0.1 eV, and their lifetimes, which would smooth peaks and dips, are left out.", "A reflectance is a flat surface's at normal incidence, and the colour is that of its mirror reflection in daylight. They and ε are means over polarisations. The film is free-standing and has that mean ε, and the sunlight is AM1.5G. The sphere is far smaller than the wavelength, and a value for a range is a mean over photon energy.", "These are the figures of the magnetic order that is given, and can change much with that order. The plasma energy and colour can be far off if the moments are false. The 4f electrons of Sm are held in the core, so every transition from or to them is missing.", "The lowest plasmon is taken as the first energy at which ε₁ rises through zero with an ε₂ under 2, or under 5 if that zero is sharp. The strongest peak of energy loss can lie far higher. Over 8 eV ε₁ often grazes zero, so the plasmon can be many eV wide, and another zero could have counted. Its energy hasn't been tested against measurement.", "The remaining notes are on the crystal's structure and ground state.", "Sm is calculated as trivalent, with its 4f electrons held in the core, so their moment and levels are left out. Its PAW file is pslibrary's, regenerated with an added f projector that was set by agreement with VASP."], "caution": "The crystal's structure or ground state is in some doubt; see the notes after the results.", "values": {"unscreened_plasma_energy_of_free_electrons_eV": 2.03, "least_unscreened_plasma_energy_over_polarisations_eV": 1.79, "polarisation_of_plasmon_and_onset": "in the direction in which the crystal conducts best", "lowest_plasmon_eV": 15.8, "interband_onset_eV": null, "reflectance_percent": {"450 nm": 44, "550 nm": 44, "633 nm": 45, "650 nm": 46}, "permittivity_at_633_nm": {"ε1": 5.6, "ε2": 16}, "interband_ε2": {"0.5 eV": 31, "0.75 eV": 32, "1 eV": 25, "1.25 eV": 21, "1.5 eV": 19, "2 eV": 15, "3 eV": 14, "5 eV": 9.7}, "colour_CIELAB": {"L*": 72, "a*": 1, "b*": 0, "C*": 1}, "sunlight_absorbed_by_an_opaque_piece_percent": 52, "daylight_through_a_10_nm_film_percent": 30, "width_of_hyperbolic_range_eV": 0.0, "absorption_of_a_small_sphere_in_water_um2_per_um3": {"400 to 700 nm": 13, "700 to 1350 nm": 5.5}, "mean_interband_ε2_from_800_to_2500_nm": 26}, "structure": {"cell": {"a": 11.024, "b": 4.314, "c": 10.427, "beta": 119.22}, "sites": [["Sm", "4i", 0.0018, 0, 0.1735], ["Sm", "4i", 0.1849, 0, 0.6082], ["Ru", "4i", 0.2731, 0, 0.1241], ["Ge", "4i", 0.3473, 0, 0.933], ["Ge", "4i", 0.4948, 0, 0.6273]], "relaxed_in": "r²SCAN", "starting_structure": "a measured one from the Crystallography Open Database"}, "ground_state": {"method": "r²SCAN", "program": "our DFT code", "energy_above_hull_meV_per_atom": 16, "magnetic_order_without_4f_moments": "ferromagnetic", "kind_of_order_is_decided_in_this_method": false}, "notes_on_the_results": {"notes": ["The free electrons' plasma energy is 2.03 eV (2.2 along b, 2.1 at 48° from a and 1.8 at 19° from c). The plasmon is given for light polarised in the direction in which the crystal conducts best. That polarisation's ε₁ first rises through zero at 0.38 eV, but with an ε₂ of 42 that is too damped to count as a plasmon. The lowest zero that is sharp, or has little loss, is the plasmon at 15.80 eV.", "For light polarised in the direction in which the crystal conducts best, the ε₂ of the transitions between bands is already over 1 at 0.3 eV, the lowest energy that is looked at, so no onset is given. A clear window, in which it stays under 1 just above the plasmon, is looked for only where the plasmon lies under 5 eV.", "At 633 nm, depending on the polarisation, the reflectance runs from 42 to 50%, a contrast of 8 points.", "The absorption of a small sphere of it in water has no strong, clear peak between 0.5 and 5 eV, but rises to 49 μm² per μm³ by 5 eV. The sphere's plasmon needs ε₁ near −3.5 and a small ε₂.", "From 3.76 eV to 5.54 eV, ε₁ is negative for one polarisation and positive for another, and that is the widest of several such stretches. But to count as hyperbolic it has to be larger in size than ε₂ in both, and no such range is 0.05 eV wide. Within that stretch it comes nearest at 4.60 eV, where ε is −1.4 + 9.5i at 57° from a and 3.0 + 10i along b.", "The remaining notes are on the crystal's structure and ground state.", "The magnetic order is undecided, since the lowest states are too close to rank with confidence. DFT often gives a metal weak moments, outside its 4f shells, that the real one lacks, so this one's may not be real."]}, "run_times": {"this_property": ["Our DFT code, r²SCAN single point with independent-particle optics (10 atoms, 480 k-points, 92 empty bands, spin-polarised): 50 min on 16 vCPUs (AMD EPYC)."]}}